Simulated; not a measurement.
{"material": "amorphous SiO₂/largely crystalline HfO₂ with an oxide layer of 75% Ag and 25% B", "family": "dipole layers between amorphous silica and largely crystalline hafnia", "design": {"dopant": "B", "codopant": "Ag", "share": 75}, "added_cations_1e14_per_cm2": {"Ag": 5.44, "B": 1.81}, "method": "Learned potentials made this structure. NEP89 quenched the two films, and PET-MAD relaxed them, and then, with every mass set to 25 u, melted the middle of the stack at 5000 K, held it at 3200 K for 4.5 ps, cooled it to 1400 K in 9 ps and then to 100 K, and relaxed it. r²SCAN at 500 eV (PAW, Γ point, dipole correction) then relaxed it for up to 12 steps, towards 0.12 eV/Å. Atoms tagged 0 stayed where the potentials put them, and those tagged 2 moved as one body. The undoped stacks' and crystalline oxides' values were calculated beforehand in the DFT code, with the same PAW files. A threshold shift is the vacuum step of a blank, which is the same stack with a layer of HfO₂, less this stack's.", "check_against_measurements": "This method missed its check: for six elements, differences between mean shifts were 0.32 V off, where 0.25 was allowed and predicting no change gives 0.44. That supports a large change's direction, and not its size. The other quantities are unchecked. No measured shift was compared for Ag. No measured shift was compared for B.", "limits": "There is no silicon channel, gate metal or fixed charge, and the layer was put at the interface by hand. The potentials have no explicit long-range electrostatics. PET-MAD's energies favour large dipoles more than r²SCAN's do, so it probably exaggerates differences between layers. The slab's free faces can set its gap. The melt's height is fixed by an assumed volume for each oxide, which the added thickness mostly repeats.", "note": "This is one small glass. Its step scatters from glass to glass by 0.6 to 1.2 V, depending on the layer, so only the mean of many is a prediction. A state's shares are as the DFT code divides it among the atoms, and another division would give other shares.", "zero_of_the_shifts": "The blank only adds HfO₂ to HfO₂, which should shift nothing, yet its vacuum step lies 0.26 ± 0.05 V from that of the stack with no layer, for an unknown cause. So the zero of these shifts is unsure by about that much, and those from the blank were mostly more negative than the measured ones.", "threshold_shift_of_all_cells_V": {"mean": -0.777, "standard_error": 0.094, "cells": 124, "mean_from_the_stack_with_no_layer": -0.51}, "r2SCAN": {"vacuum_step_hafnia_less_silica_eV": -1.278, "slab_gap_eV": 2.863, "highest_filled_state_shares": {"Si": 0.01, "O": 0.34, "Hf": 0.01, "Ag": 0.64, "B": 0.0}, "lowest_empty_state_shares": {"Si": 0.02, "O": 0.43, "Hf": 0.12, "Ag": 0.42, "B": 0.0}, "threshold_shift_V": -0.864, "largest_force_left_eV_per_angstrom": 0.082, "dopants": {"Ag": {"effective_coordination_number": 2.92, "oxygen_bond_angstrom": 2.275, "share_of_its_oxygens_on_Si": 0.53, "share_of_its_oxygens_on_Hf": 0.71}, "B": {"effective_coordination_number": 2.96, "oxygen_bond_angstrom": 1.369, "share_of_its_oxygens_on_Si": 0.17, "share_of_its_oxygens_on_Hf": 0.83}}, "Si_O_Si_bridges": 41, "oxygens_on_one_Si": 14, "O_O_bonds": 0}, "structure_from_the_learned_potentials": {"cell_angstrom": [10.5, 10.5, 29.0], "elements": "Si Si O O O Si O Si Si O O Si O O Si O O O O O O Si O O Si Si Si Si O O O Si O O O O Si O Si O O O O O Si O O O Si O O Si O Si O O Si O O O Si O Si O O O O O Si O Si O Hf O Hf O O O O O O O O O Hf Hf Hf Hf O O O O O O O Hf Hf Hf O O O O O Hf Hf O O O O Hf O Hf O O O Hf O Hf Hf O Hf O O Hf O O O O Hf Hf Hf O Hf O O O O O Hf O Hf O O O Ag B B Ag O O Ag Ag O O Ag O O Ag", "tags": "11010011101110000100101101000010011000100000001101111100010111110011101111111111112121212122211211222122222122221212212212121221212111212111122211111111111111", "positions_angstrom": [[9.046, 6.049, 16.137], [5.794, 7.572, 9.764], [6.332, 1.3, 5.415], [3.855, 4.468, 11.188], [5.314, 8.679, 8.622], [4.929, 1.329, 6.269], [3.331, 10.284, 12.499], [7.166, 3.833, 10.559], [4.143, 1.011, 13.3], [9.841, 3.925, 7.142], [5.764, 3.28, 9.942], [6.718, 7.462, 16.54], [1.422, 3.539, 11.42], [1.359, 10.039, 5.662], [8.41, 9.022, 7.609], [3.289, 8.158, 5.842], [5.456, 6.79, 6.638], [7.261, 5.221, 11.325], [3.045, 9.826, 7.855], [9.927, 9.384, 7.18], [4.412, 7.003, 10.358], [8.284, 3.799, 7.604], [3.154, 2.472, 9.698], [2.373, 8.633, 10.372], [10.483, 0.13, 6.307], [3.79, 8.043, 16.185], [7.74, 1.018, 6.189], [6.879, 6.454, 7.333], [4.402, 2.863, 6.349], [0.426, 1.409, 7.177], [1.593, 0.78, 10.722], [3.821, 6.833, 6.621], [3.861, 0.31, 5.578], [7.683, 2.662, 11.552], [7.894, 1.124, 13.693], [8.003, 7.577, 7.004], [0.567, 2.962, 7.568], [3.082, 6.84, 8.099], [1.643, 2.371, 10.282], [7.867, 2.301, 7.176], [8.279, 9.181, 9.201], [9.19, 0.723, 5.436], [6.716, 6.516, 8.952], [3.444, 5.372, 5.995], [4.472, 10.071, 8.628], [1.948, 3.514, 6.994], [0.564, 4.982, 17.912], [4.15, 0.001, 10.128], [2.856, 9.693, 6.224], [7.704, 6.759, 15.381], [7.448, 0.151, 11.245], [2.916, 7.173, 9.727], [6.665, 8.195, 10.971], [7.117, 1.34, 12.308], [8.104, 3.951, 9.196], [0.556, 2.949, 9.186], [3.469, 4.04, 6.944], [8.716, 4.51, 16.445], [7.447, 10.14, 6.971], [7.412, 8.789, 17.215], [4.231, 3.679, 9.828], [3.565, 7.335, 17.677], [2.342, 4.902, 11.569], [10.349, 6.35, 15.274], [3.98, 4.497, 8.449], [5.157, 0.792, 7.802], [1.954, 6.02, 10.384], [4.483, 0.724, 14.881], [2.799, 10.138, 10.96], [7.414, 4.981, 6.908], [7.922, 9.21, 10.772], [9.212, 8.787, 11.632], [7.661, 6.666, 19.399], [5.799, 0.202, 18.951], [7.457, 1.25, 19.431], [2.208, 5.371, 19.66], [0.828, 10.411, 17.73], [4.258, 4.644, 18.481], [5.812, 7.398, 19.958], [9.14, 0.031, 19.129], [9.031, 6.882, 17.558], [9.372, 2.471, 19.928], [2.326, 9.455, 23.576], [6.474, 6.352, 17.7], [2.324, 2.77, 22.051], [0.468, 6.368, 19.373], [5.823, 8.019, 22.056], [4.185, 1.356, 19.418], [4.074, 6.616, 21.57], [5.836, 2.542, 19.961], [9.325, 9.451, 23.581], [7.574, 9.138, 21.764], [2.323, 1.394, 23.523], [2.503, 0.074, 19.61], [5.495, 1.407, 12.496], [4.076, 0.105, 23.148], [2.855, 1.943, 15.586], [9.46, 3.702, 18.176], [2.324, 6.645, 23.526], [0.574, 9.138, 21.761], [0.577, 6.617, 21.57], [3.395, 9.542, 16.698], [0.574, 3.888, 21.758], [5.824, 2.771, 22.051], [7.575, 0.104, 23.149], [2.322, 4.203, 23.577], [7.572, 6.618, 21.57], [0.693, 7.939, 18.07], [4.073, 1.367, 21.567], [7.575, 5.354, 23.15], [0.577, 1.366, 21.565], [9.324, 2.77, 22.05], [9.806, 9.939, 16.077], [5.826, 4.199, 23.58], [3.573, 1.963, 17.618], [4.074, 5.354, 23.152], [7.576, 1.366, 21.566], [9.406, 8.997, 17.839], [0.575, 5.354, 23.148], [9.325, 6.641, 23.524], [0.63, 1.217, 19.446], [4.075, 3.889, 21.763], [2.453, 7.818, 19.965], [9.324, 8.02, 22.055], [7.822, 2.369, 17.779], [4.077, 9.141, 21.759], [9.324, 1.39, 23.519], [9.215, 7.876, 19.864], [2.325, 8.021, 22.054], [2.373, 3.86, 18.136], [0.575, 0.105, 23.147], [0.567, 2.494, 17.945], [4.023, 6.367, 19.436], [2.483, 3.766, 16.138], [5.824, 9.448, 23.585], [2.763, 7.537, 15.081], [9.325, 4.201, 23.578], [2.298, 2.58, 19.891], [1.203, 6.931, 13.992], [9.062, 5.183, 19.556], [2.345, 9.039, 18.359], [5.825, 1.389, 23.518], [7.575, 3.889, 21.761], [5.822, 6.64, 23.526], [7.399, 6.028, 13.266], [10.126, 8.073, 12.351], [0.437, 0.136, 16.377], [7.78, 1.844, 15.671], [2.181, 5.541, 13.01], [0.507, 8.718, 13.207], [5.792, 0.09, 16.576], [9.665, 5.19, 10.868], [5.351, 7.867, 15.76], [10.24, 6.726, 12.386], [9.945, 0.24, 13.611], [3.068, 2.198, 13.579], [1.132, 0.91, 15.542], [6.15, 3.911, 17.671]]}, "structure_after_r2SCAN": {"cell_angstrom": [10.5, 10.5, 29.0], "elements": "Si Si O O O Si O Si Si O O Si O O Si O O O O O O Si O O Si Si Si Si O O O Si O O O O Si O Si O O O O O Si O O O Si O O Si O Si O O Si O O O Si O Si O O O O O Si O Si O Hf O Hf O O O O O O O O O Hf Hf Hf Hf O O O O O O O Hf Hf Hf O O O O O Hf Hf O O O O Hf O Hf O O O Hf O Hf Hf O Hf O O Hf O O O O Hf Hf Hf O Hf O O O O O Hf O Hf O O O Ag B B Ag O O Ag Ag O O Ag O O Ag", "tags": "11010011101110000100101101000010011000100000001101111100010111110011101111111111112121212122211211222122222122221212212212121221212111212111122211111111111111", "positions_angstrom": [[8.808, 5.672, 16.031], [5.771, 7.556, 9.76], [6.332, 1.3, 5.415], [3.874, 4.372, 11.158], [5.314, 8.679, 8.622], [4.929, 1.329, 6.269], [3.281, 10.134, 12.456], [7.091, 3.765, 10.521], [4.087, 0.845, 13.27], [9.841, 3.925, 7.142], [5.749, 3.151, 9.832], [6.471, 7.082, 16.439], [1.453, 3.437, 11.415], [1.359, 10.039, 5.662], [8.41, 9.022, 7.609], [3.289, 8.158, 5.842], [5.456, 6.79, 6.638], [7.043, 5.161, 11.254], [3.045, 9.826, 7.855], [9.927, 9.384, 7.18], [4.398, 6.973, 10.353], [8.284, 3.799, 7.604], [3.135, 2.414, 9.619], [2.33, 8.57, 10.324], [10.483, 0.13, 6.307], [3.578, 7.745, 16.126], [7.74, 1.018, 6.189], [6.879, 6.454, 7.333], [4.402, 2.863, 6.349], [0.426, 1.409, 7.177], [1.576, 0.715, 10.669], [3.821, 6.833, 6.621], [3.861, 0.31, 5.578], [7.604, 2.622, 11.546], [7.848, 1.042, 13.652], [8.003, 7.577, 7.004], [0.567, 2.962, 7.568], [3.082, 6.84, 8.099], [1.641, 2.308, 10.251], [7.867, 2.301, 7.176], [8.279, 9.181, 9.201], [9.19, 0.723, 5.436], [6.716, 6.516, 8.952], [3.444, 5.372, 5.995], [4.472, 10.071, 8.628], [1.948, 3.514, 6.994], [0.266, 4.606, 17.828], [4.125, -0.036, 10.129], [2.856, 9.693, 6.224], [7.475, 6.408, 15.292], [7.458, 0.117, 11.218], [2.903, 7.116, 9.719], [6.632, 8.18, 10.97], [7.063, 1.276, 12.279], [8.104, 3.951, 9.196], [0.556, 2.949, 9.186], [3.469, 4.04, 6.944], [8.465, 4.134, 16.337], [7.447, 10.14, 6.971], [7.161, 8.402, 17.137], [4.226, 3.604, 9.781], [3.336, 7.004, 17.591], [2.353, 4.805, 11.526], [10.098, 5.965, 15.146], [3.98, 4.497, 8.449], [5.157, 0.792, 7.802], [1.969, 5.931, 10.354], [4.371, 0.491, 14.842], [2.761, 10.06, 10.917], [7.414, 4.981, 6.908], [7.904, 9.164, 10.762], [9.187, 8.682, 11.591], [7.38, 6.298, 19.283], [5.522, -0.198, 18.865], [7.173, 0.858, 19.33], [1.92, 4.998, 19.549], [0.578, 10.046, 17.615], [3.975, 4.283, 18.378], [5.523, 7.012, 19.852], [8.863, -0.345, 19.0], [8.799, 6.507, 17.451], [9.084, 2.081, 19.822], [2.03, 9.037, 23.466], [6.221, 5.962, 17.582], [2.028, 2.352, 21.94], [0.181, 6.009, 19.258], [5.528, 7.601, 21.946], [3.92, 0.96, 19.309], [3.779, 6.198, 21.46], [5.546, 2.149, 19.853], [9.03, 9.033, 23.47], [7.278, 8.72, 21.653], [2.028, 0.976, 23.412], [2.23, -0.31, 19.519], [5.442, 1.286, 12.49], [3.781, -0.313, 23.037], [2.645, 1.633, 15.505], [9.166, 3.33, 18.089], [2.029, 6.227, 23.415], [0.279, 8.72, 21.65], [0.282, 6.199, 21.459], [3.218, 9.243, 16.661], [0.278, 3.47, 21.647], [5.529, 2.353, 21.94], [7.28, -0.314, 23.038], [2.026, 3.785, 23.466], [7.277, 6.2, 21.459], [0.433, 7.58, 17.961], [3.778, 0.949, 21.456], [7.279, 4.936, 23.039], [0.281, 0.948, 21.454], [9.029, 2.352, 21.94], [9.575, 9.576, 15.944], [5.53, 3.781, 23.469], [3.311, 1.622, 17.53], [3.778, 4.936, 23.041], [7.28, 0.948, 21.455], [9.151, 8.631, 17.711], [0.28, 4.936, 23.038], [9.029, 6.223, 23.413], [0.353, 0.837, 19.329], [3.779, 3.471, 21.652], [2.16, 7.432, 19.852], [9.029, 7.602, 21.944], [7.52, 2.021, 17.707], [3.782, 8.723, 21.649], [9.029, 0.972, 23.408], [8.938, 7.498, 19.75], [2.03, 7.603, 21.943], [2.084, 3.493, 18.051], [0.28, -0.313, 23.036], [0.27, 2.113, 17.838], [3.735, 5.996, 19.333], [2.204, 3.43, 16.056], [5.528, 9.03, 23.474], [2.492, 7.276, 15.07], [9.03, 3.783, 23.467], [2.005, 2.192, 19.785], [0.998, 6.644, 13.949], [8.75, 4.806, 19.45], [2.084, 8.676, 18.258], [5.53, 0.971, 23.407], [7.28, 3.471, 21.65], [5.526, 6.222, 23.415], [7.18, 5.791, 13.21], [10.052, 7.899, 12.293], [0.205, -0.227, 16.256], [7.548, 1.606, 15.611], [2.163, 5.425, 12.968], [0.41, 8.474, 13.215], [5.654, -0.272, 16.466], [9.587, 5.229, 10.59], [5.116, 7.518, 15.658], [10.133, 6.543, 12.249], [9.835, 0.042, 13.535], [2.993, 2.012, 13.542], [0.937, 0.545, 15.444], [5.787, 3.489, 17.437]]}, "run_times": ["melt and quench of 2 cells with the learned potential PET-MAD, 64 runs (158 atoms): 3,214 to 6,331 s each on 4 vCPUs (AMD EPYC, Intel Xeon).", "r²SCAN relaxation, 126 runs (158 atoms): 135 to 856 s each on 16 vCPUs (AMD EPYC, Intel Xeon).", "HSE06 single point, 4 runs (158 atoms): 378 to 540 s each on 16 vCPUs (AMD EPYC)."]}